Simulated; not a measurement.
{"formula": "Sc3Zr2Co2", "space_group": "C2/m", "property": "surface energy and work function", "of": {"face": "(2 0 -1)", "termination": "Zr, with Sc at 1.53 Å beneath it as cut"}, "method": {"name": "r²SCAN on a slab", "program": "dft", "known_error": "In our r²SCAN tests on four faces of Fe and Ni, work functions were 0.25 to 1.0 eV too low, and Fe's mean surface energy matched measurement; other magnets' are untested."}, "notes": ["The slab was started in the crystal's magnetic order, and no other was tried at the face.", "The surface stress is rough: in our test on one face of a metal, it went from 0.8 to 1.9 N/m with the mesh and the thickness.", "The moments are sizes, for each element's outermost atoms, however deep those lie. Each is within a sphere whose radius is about 0.4 of its atom's shortest bond, so a change in that bond at the face changes the value by that alone.", "The cut parts a slightly buckled plane of atoms, and a face that ends in the whole plane can have very different values.", "The cut breaks 31.4 Sc–Zr (3.29 to 3.36 Å), 7.9 Zr–Zr (3.29 Å) and 3.9 Sc–Sc (3.24 Å) bonds per nm², for the two new faces together.", "The slab is bare and stoichiometric. A learned potential (PET-OMat) chose its cut and starting positions, from which r²SCAN relaxed it. A reconstruction may have been missed, and no other thickness was tried.", "The remaining notes are on the crystal's structure and ground state.", "r²SCAN puts the magnetic metals Cr, Fe and Co too low in energy beside many of their compounds, so one that has been made can seem unstable, most of all where that element is among its competing phases.", "r²SCAN can give a metal moments that are too large, or that the real one lacks, and can choose the wrong order."], "values": {"surface_energy_J_per_m2": 1.59, "work_function_eV": 3.12, "tensile_surface_stress_averaged_over_directions_N_per_m": -0.3, "outer_atoms_move_out_from_slab_middle_A": {"Zr": -0.34}, "moment_within_spheres_of_topmost_atoms_μB": {"Co": 0.11}, "their_moment_within_spheres_in_the_crystal_μB": {"Co": 0.77}}, "structure": {"cell": {"a": 11.129, "b": 3.246, "c": 8.389, "beta": 115.19}, "sites": [["Sc", "2a", 0, 0, 0], ["Sc", "4i", 0.1167, 0, 0.433], ["Zr", "4i", 0.3347, 0, 0.1846], ["Co", "4i", 0.3195, 0, 0.7648]], "relaxed_in": "r²SCAN", "starting_structure": "a calculated one from the Alexandria database", "slab": {"atoms": 28, "thickness_A": 10.8, "surface_cell": {"a": 3.25, "b": 15.7, "gamma": 90.0}}}, "ground_state": {"method": "r²SCAN", "program": "dft", "energy_above_hull_meV_per_atom": 61, "magnetic_order": "antiferromagnetic"}, "run_times": {"this_property": ["The learned potential PET-OMat, first guess at the structure, which DFT may not use (14 atoms): 7 s on 4 vCPUs (Intel Xeon).", "The learned potential PET-OMat, screening and relaxations of candidate slabs, 4 runs: from 35 s (at most 96 atoms, 1 face) to 5.3 min (at most 96 atoms, 14 faces) on 16 vCPUs (AMD EPYC), summing to 7.3 min.", "r²SCAN relaxation in a fixed cell, 4 runs (spin-polarised, cell with vacuum): from 88 s (28 atoms, 36 k-points, 6 steps) to 12 min (42 atoms, 36 k-points, 5 steps) on 16 vCPUs (Intel Xeon), summing to 28 min.", "r²SCAN single point, 7 runs (spin-polarised): from 2.5 min (14 atoms, 850 k-points) to 13 min (42 atoms, 68 k-points, cell with vacuum) on 16 vCPUs (Intel Xeon), summing to 38 min.", "Together these used 20 vCPU-hours.", "These runs were for 4 cuts of its faces together."]}}